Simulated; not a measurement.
{"film": "amorphous Y₂Si₂O₇", "guest": "Ni", "charge": "+1", "method": "Plane-wave PAW DFT in our DFT code, at Γ, in fixed periodic cells with one added atom of the guest. Many starts were proposed by a learned potential, and r²SCAN found every structure here, with a cutoff of 330 eV, coarse grids and a held total spin. Energies are single points at those structures, with a free spin and the program's search for lower electronic states, in r²SCAN, r²SCAN+rVV10 and PBEsol at 570 eV, and in HSE06 and DD-PBE0 at 510 eV. (The cutoffs are smooth, and the program's warnings quote their upper ends, 10% higher.) Another method may prefer another site, spin or path than r²SCAN's. DD-PBE0 is PBE0 with 1/ε∞ of exact exchange, here 0.32. A full shell with a wide gap was tested for a magnetic state only in r²SCAN. There is no spin–orbit coupling, and no thermal or zero-point term. A cell's highest filled and lowest empty Kohn–Sham levels are given where they lie at the guest, shifted for its images, which can put them outside the gap.", "cells": "The film is modelled by 5 periodic cells, with no surface, which were chosen from 8 for a low energy and a wide gap. They were quenched from the melt, with springs to keep hot anions from pairing: 5 by the learned potential NEP89, under 1 GPa, at a median of about 9 K/ps. The learned potential PET-MAD-S 1.6 then annealed each briefly and kept whichever of 210 or more local disturbances lowered it, and r²SCAN+rVV10 relaxed it to zero stress. This record uses 2 of them.", "check_against_measurements": "This film and charge haven't been checked. In the method's main check, which it missed, singly charged ions' barriers in SiO₂ and As₂Se₃ were about a quarter too low. Six looser comparisons were from 56% too low to 31% too high, and four disputed or doubtful measurements were missed by factors of 2 to 9.", "known_errors": "Cells' barriers scatter by a median 21% of their mean. A missed chain leaves a barrier too high, and a missed site too low. Searched twice as hard from another seed, 11 barriers under 2.8 eV moved by a mean of 7% (37% at worst). Higher ones are usually too high: 11 moved by a mean of 12% (39% at worst), mostly downwards. The RPA, at r²SCAN's structures, differed from 113 full shells' barriers by a mean of 4%, and VASP's r²SCAN from 14 barriers by 1%. In cells four times as large, 9 barriers at charge +1 moved by a mean of 1.4%, and 3 other saddles weren't found again. Real films have rarer and deeper traps, and other defects, than a few small cells do.", "film_alone": {"atoms_in_a_cell": {"O": 70, "Si": 20, "Y": 20}, "density_g_per_cm3": 4.04, "r²SCAN_permittivity_at_Γ_as_a_median_of_three_cells": {"static": 10.99, "optical": 3.09}, "gap_at_Γ_eV": {"r²SCAN": 4.9, "r²SCAN+rVV10": 4.79, "PBEsol": 4.26, "HSE06": 6.02, "DD-PBE0": 7.46}}, "definitions": "A cell's barrier is the highest top on the lowest chain of hops found that takes the guest from its lowest site to a site at least 10 Å away, and counts from the lowest site. The search, in r²SCAN, pulled the guest from the low sites in many directions, ran elastic bands between some of them, converged the saddles that mattered, and relaxed to both sides of each. The other methods were run only at the first site and r²SCAN's one or two highest tops, so they can miss their own highest. It's that atom's own barrier, with no field and no other defect. The charge is the whole cell's, and the barrier has no correction for its images. The film's strain energy is that of its atoms as they stand, with the guest taken away, over the untouched film. Its lasting change compares the last site with the first, each emptied and relaxed. Two of the film's atoms count as bonded up to 0.33 Å over their covalent radii's sum, unless both are Si, Ge, B or P and they share two or more N, O or C neighbours. A bond is listed as broken or made only if their distance also changes by over 0.5 Å, and a metal's contacts with metals, Si or Ge aren't listed.", "this_charge's_mean_energy_over_the_stablest_at_mid-gap_eV": {"r²SCAN": 0.68, "HSE06": 1.02}, "mean_barrier_eV": {"r²SCAN": 1.77, "r²SCAN+rVV10": 1.77, "PBEsol": 1.58, "HSE06": 1.67, "DD-PBE0": 1.67}, "methods_spread_percent_of_r²SCAN's": 11, "methods_agree_on_the_cells'_order": true, "rates": {"about": "log₁₀ of the rate a second of such a move, from each method's mean barrier, with an assumed prefactor of 10¹³ a second, no field, and the film and the charge unchanged. An error of 0.2 eV is 1.5 powers of ten at 400 °C.", "100 °C": {"r²SCAN": -10.9, "r²SCAN+rVV10": -10.9, "PBEsol": -8.3, "HSE06": -9.6, "DD-PBE0": -9.6, "r²SCAN's_slowest_and_fastest_cells": [-19.2, -2.7]}, "400 °C": {"r²SCAN": -0.3, "r²SCAN+rVV10": -0.3, "PBEsol": 1.2, "HSE06": 0.5, "DD-PBE0": 0.5, "r²SCAN's_slowest_and_fastest_cells": [-4.9, 4.3]}}, "by_cell": {"cell 1": {"search": "14 paths that a learned potential proposed, 445 pulls (4 of them drawing together atoms of the film that had lost a bond) and 21 bands met 169 sites and 35 converged saddles, in 14,803 force calls, of which the last 3,823 gained little or nothing. It had gone on from a lower site that was found after it first ended.", "barrier_eV": {"r²SCAN": 2.39, "r²SCAN+rVV10": 2.39, "PBEsol": 2.08, "HSE06": 2.17, "DD-PBE0": 2.11}, "r²SCAN": {"lowest_site": {"film's_bonds_changed": {"broken": {"Y–O": 8, "Si–O": 1}, "made": {"Y–O": 6, "Si–O": 1}}, "neighbours_Å": "O 1.88, O 1.90, O 2.01", "guest's_Bader_charge_e": 0.67, "cell's_moment_μB": 1.0, "guest's_Hirshfeld_moment_μB": 0.93, "highest_filled_level": {"over_the_film's_valence_edge_eV": 2.51, "share_on_the_guest": 0.82}, "lowest_empty_level": {"over_the_film's_valence_edge_eV": 4.24, "share_on_the_guest": 0.7}, "film's_strain_energy_eV": 1.24, "atoms_within_3.6_Å_of_the_guest_xyz": "O -1.08 -0.58 1.42; O 1.47 0.86 -0.83; O 0.78 -1.55 -1.01; Y 2.68 -0.85 0.13; O -0.61 0.96 -2.77; O 2.34 0.64 1.81; Y 0.47 0.22 2.98; Y -1.85 -2.48 0.41; O -0.38 3.12 -0.25; Y 1.70 -0.02 -2.86; Si 0.19 -2.58 -2.12; Y -2.83 0.83 1.76; O -1.07 1.80 2.79; Y 1.72 2.95 -1.09"}, "highest_top": {"distance_from_the_lowest_site_Å": 8.8, "film's_bonds_changed_since_then": {"broken": {"Y–O": 7, "Si–O": 1}, "made": {"Y–O": 8, "Si–O": 1}}, "neighbours_Å": "O 1.91, O 2.11, O 2.17, O 2.22, O 2.24, Y 2.66", "guest's_Bader_charge_e": 0.72, "cell's_moment_μB": 1.0, "guest's_Hirshfeld_moment_μB": 0.92, "highest_filled_level": {"over_the_film's_valence_edge_eV": 2.67, "share_on_the_guest": 0.85}, "lowest_empty_level": {"over_the_film's_valence_edge_eV": 4.55, "share_on_the_guest": 0.43}, "film's_strain_energy_eV": 1.43, "atoms_within_3.6_Å_of_the_guest_xyz": "O 1.74 -0.12 -0.76; O 0.59 -0.70 1.90; O -0.33 0.67 -2.04; O -1.55 -1.59 0.08; O -1.55 0.71 1.45; Si 1.35 0.82 -2.00; Si -2.51 -0.46 0.74; Y 0.39 -2.54 0.71; Si -0.37 0.36 2.62; O -0.80 2.90 -0.38; O -3.20 0.22 -0.54; O 1.53 2.42 -1.61; O 0.35 1.84 2.74; O 2.67 1.80 1.36; Si -1.24 0.15 -3.32"}, "hops": [{"top_eV": 1.98, "neighbours_at_the_top_Å": "O 1.88, O 1.92, O 2.21", "next_site_eV": 0.58, "neighbours_there_Å": "O 1.97, O 2.03, O 2.06, O 2.24", "guest_moves_Å": 0.8, "film's_largest_move_Å": 1.6, "lesser_sites_passed": 1}, {"top_eV": 1.96, "neighbours_at_the_top_Å": "O 1.94, O 2.08, O 2.10, O 2.10, Y 2.71", "next_site_eV": 1.25, "neighbours_there_Å": "O 1.93, O 2.05, O 2.09, O 2.18, O 2.28", "guest_moves_Å": 2.1, "film's_largest_move_Å": 2.6, "lesser_sites_passed": 1}, {"top_eV": 2.16, "neighbours_at_the_top_Å": "O 1.79, O 1.95, O 2.27, O 2.34, Y 2.65", "next_site_eV": 1.04, "neighbours_there_Å": "O 1.99, O 2.01, O 2.08", "guest_moves_Å": 4.4, "film's_largest_move_Å": 0.7, "lesser_sites_passed": 8}, {"top_eV": 1.58, "neighbours_at_the_top_Å": "O 1.93, O 2.09", "next_site_eV": 0.63, "neighbours_there_Å": "O 1.96, O 1.98, O 2.06, O 2.29", "guest_moves_Å": 2.4, "film's_largest_move_Å": 0.5}, {"top_eV": 2.39, "neighbours_at_the_top_Å": "O 1.91, O 2.11, O 2.17, O 2.22, O 2.24, Y 2.66", "next_site_eV": 1.21, "neighbours_there_Å": "O 1.90, O 1.95, O 2.00, Y 2.77", "guest_moves_Å": 5.2, "film's_largest_move_Å": 0.5, "lesser_sites_passed": 6}, {"top_eV": 1.73, "neighbours_at_the_top_Å": "O 1.90, O 1.98, O 2.06, Y 2.70", "next_site_eV": 1.01, "neighbours_there_Å": "O 1.90, O 1.94, O 2.02", "guest_moves_Å": 2.0, "film's_largest_move_Å": 0.3}], "film's_bonds_changed_at_the_end": {"broken": {"Y–O": 6, "Si–O": 1}, "made": {"Y–O": 9, "Si–O": 1}}, "lasting_change_in_the_film_eV": -0.33}}, "cell 2": {"search": "989 pulls and 40 bands met 201 sites and 64 converged saddles, in 23,813 force calls, of which the last 3,746 gained little or nothing. It had gone on from a lower site that was found after it first ended.", "barrier_eV": {"r²SCAN+rVV10": 1.15, "PBEsol": 1.08, "HSE06": 1.17, "DD-PBE0": 1.23}, "r²SCAN": {"lowest_site": {"film's_bonds_changed": {"broken": {"Y–O": 24, "Si–O": 1}, "made": {"Y–O": 26, "Si–O": 2}}, "neighbours_Å": "O 1.87, O 1.92, O 2.08", "guest's_Bader_charge_e": 0.7, "cell's_moment_μB": 1.0, "guest's_Hirshfeld_moment_μB": 0.94, "highest_filled_level": {"over_the_film's_valence_edge_eV": 1.93, "share_on_the_guest": 0.89}, "lowest_empty_level": {"over_the_film's_valence_edge_eV": 4.13, "share_on_the_guest": 0.67}, "film's_strain_energy_eV": -0.23, "atoms_within_3.6_Å_of_the_guest_xyz": "O -1.04 1.55 0.08; O 1.00 -1.59 -0.38; O 0.06 0.06 2.07; Si -0.15 -2.58 -1.06; O -1.24 -1.71 -1.88; Y -2.17 0.63 1.81; O 0.73 0.77 -2.72; O 2.66 0.16 1.25; Si 1.59 0.41 2.46; Si -0.63 3.04 -0.32; Y 2.92 -0.20 -1.12; O -1.07 -3.17 0.15; O 0.74 3.44 0.58; Y 2.04 -2.57 1.44"}, "highest_top": {"distance_from_the_lowest_site_Å": 3.8, "film's_bonds_changed_since_then": {"broken": {"Y–O": 2}, "made": {"Y–O": 3}}, "neighbours_Å": "O 2.05, O 2.12, O 2.13, O 2.19, O 2.21", "guest's_Bader_charge_e": 0.71, "cell's_moment_μB": 1.0, "guest's_Hirshfeld_moment_μB": 0.95, "highest_filled_level": {"over_the_film's_valence_edge_eV": 2.12, "share_on_the_guest": 0.85}, "lowest_empty_level": {"over_the_film's_valence_edge_eV": 4.03, "share_on_the_guest": 0.82}, "film's_strain_energy_eV": -0.34, "atoms_within_3.6_Å_of_the_guest_xyz": "O 2.03 -0.07 0.24; O 0.32 1.20 1.71; O -1.32 1.11 -1.26; O -1.89 -1.11 0.00; O 0.60 -1.22 -1.75; Si 2.10 -0.66 -1.30; Si 1.88 1.20 1.28; Si -2.55 0.10 -0.90; O -1.29 -0.69 2.43; Y -0.31 2.96 0.13; Si -2.18 -1.67 1.50; O 2.02 2.59 0.48; Y -0.94 -0.42 -3.35; O -2.08 2.46 1.46"}, "hops": [{"neighbours_at_the_top_Å": "O 2.05, O 2.12, O 2.13, O 2.19, O 2.21", "next_site_eV": 0.24, "neighbours_there_Å": "O 1.93, O 1.96, O 2.00, Y 2.85", "guest_moves_Å": 5.5, "film's_largest_move_Å": 2.9, "lesser_sites_passed": 5}, {"top_eV": 0.94, "neighbours_at_the_top_Å": "O 1.93, O 2.00, O 2.43, Y 2.82", "next_site_eV": 0.22, "neighbours_there_Å": "O 1.97, O 1.98, O 2.09", "guest_moves_Å": 3.0, "film's_largest_move_Å": 1.4, "lesser_sites_passed": 2}, {"top_eV": 0.76, "neighbours_at_the_top_Å": "O 1.92, O 2.00, O 2.48", "next_site_eV": 0.18, "neighbours_there_Å": "O 1.94, O 1.99, O 2.06", "guest_moves_Å": 2.0, "film's_largest_move_Å": 1.0, "lesser_sites_passed": 2}, {"top_eV": 0.74, "top_is": "a site with next to no barrier beside it", "neighbours_at_the_top_Å": "O 1.91, O 1.92", "next_site_eV": 0.17, "neighbours_there_Å": "O 1.95, O 1.99, O 2.06", "guest_moves_Å": 0.0, "film's_largest_move_Å": 0.5, "lesser_sites_passed": 2}, {"top_eV": 0.84, "neighbours_at_the_top_Å": "O 1.94, O 2.02, O 2.03", "next_site_eV": 0.28, "neighbours_there_Å": "O 1.91, O 1.97, O 2.05", "guest_moves_Å": 0.2, "film's_largest_move_Å": 0.9, "lesser_sites_passed": 2}, {"top_eV": 1.11, "neighbours_at_the_top_Å": "O 1.89, O 1.93, O 2.04", "next_site_eV": 0.76, "neighbours_there_Å": "O 2.02, O 2.09, O 2.15, O 2.25", "guest_moves_Å": 1.8, "film's_largest_move_Å": 1.8, "lesser_sites_passed": 3}], "film's_bonds_changed_at_the_end": {"broken": {"Y–O": 13, "Si–O": 1}, "made": {"Y–O": 9}}, "lasting_change_in_the_film_eV": 1.21}}}, "doubts": ["Some of these results are doubtful; see the notes after them."], "notes_on_the_results": {"doubts": ["In cell 2 the guest leaves the film damaged, so a lower way probably exists, which may be a collective one."]}, "run_times": ["further relaxations at one charge, in r²SCAN at the searches' cutoff, in our DFT code, 2 runs (111 atoms): 134 to 152 s each on one H100.", "a stretch of the search for hops, in r²SCAN at the searches' cutoff, in our DFT code, 7 runs (111 atoms): 844 to 3,891 s each on one H100.", "searches for saddles and their ends with a learned potential, and not DFT, 4 runs (111 atoms): 248 to 385 s each on one shared H100.", "saddles from proposed paths, in r²SCAN at the searches' cutoff, in our DFT code, 2 runs (111 atoms): 114 to 202 s each on one H100.", "bands that could complete a lower chain, in r²SCAN at the searches' cutoff, in our DFT code, 5 runs (111 atoms): 57 to 166 s each on one H100.", "relaxations of the film with the guest taken out, in r²SCAN at the searches' cutoff, in our DFT code, 4 runs (110 atoms): 161 to 358 s each on 4 vCPUs (AMD EPYC 9755).", "single points in r²SCAN, with the search for lower states, in our DFT code, 10 runs (110 to 111 atoms): 74 to 811 s each on 8 vCPUs (AMD EPYC 9755).", "single points in r²SCAN, then r²SCAN+rVV10, then PBEsol, with the search for lower states, in our DFT code, 5 runs (111 atoms): 251 to 364 s each on 8 vCPUs (AMD EPYC 9755).", "single points in HSE06, then DD-PBE0, with the search for lower states, in our DFT code, 5 runs (111 atoms): 27 to 40 s each on one H100."]}